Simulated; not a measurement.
{"title": "A matched pair for the selective deposition of Ga₂O₃: GaCl₃, with SiMe₃(NMe₂) as the inhibitor, on Mo(110) and on SiO₂", "precursor": "GaCl₃ [gallium trichloride]", "inhibitor": "SiMe₃(NMe₂) [(dimethylamino)trimethylsilane]", "co-reactant": "H₂O [water]", "series": ["Selective deposition: each precursor, after SiMe₃(NMe₂) [(dimethylamino)trimethylsilane], on two surfaces. The first is bare Mo(110), and the second is amorphous SiO₂ with 4.1 OH per nm²"], "method": "Plane-wave PAW DFT, on periodic slabs. Learned potentials quenched any glass and proposed the poses and paths, and r²SCAN+rVV10 refined the lowest, so it gives the structures, bond lengths and charges. The other functionals' energies are single points on those structures, with hybrids only where the slab has a gap. A lower pose or path may exist, and only a few sorts of first reaction were searched. On a layer those were up to three sorts at what is left of the surface, and one attack on the inhibitor.", "known_errors": "Such calculations failed our test of whether they predict a measured selectivity. A kinetic rule, which we fixed beforehand, turned their energies into a call of growth on one surface, on the other, or with no selectivity. It was right for 22 of 50 published cases (44%), where always saying “no selectivity” is right for 25. Of the 25 selective cases it got 6 and had 3 backwards, and it called 9 of the other 25 selective. Where all the functionals agreed it was right for 19 of 38. On 24 further cases it got 11, as does that same guess. This tests the slabs, the energies and that rule together, and says nothing of any one energy's accuracy. The simpler comparisons of rates that are given here weren't tested themselves, and neither they nor the methods' agreement should be read as a forecast of whether or where a film grows. Each surface is one small, ideal patch, which is taken to stay as it is. A rate is that of the most reactive site that was found, however scarce, so a face with few such sites can seem as reactive as one with many. Steps, grain boundaries, dirt, later reactions, the precursor's decomposition in the gas and the growth of nuclei are left out, so a ratio of first steps' rates isn't a film's selectivity. This method's transition states missed our check against measurements: r²SCAN+rVV10 put 18 of 19, mostly of small molecules on silicon and metals, lower against the gas than experiments do, and was off by 0.38 eV on average (76% of their mean size, or 3.7 decades in a rate at 250 °C), and rev-vdW-DF2 by 0.30 eV (59%). A second check judged r²SCAN+rVV10's mean errors by pass marks that we fixed beforehand. Its measurements are mostly of small molecules, and its desorptions mostly of weakly bound ones, near 200 K. The 55 free-energy barriers to desorption from metals were 22% off, mostly too high, which passes, but is no better than guessing one value for all (rev-vdW-DF2 was 30% off, mostly too low, and misses). Without Au and Ag r²SCAN+rVV10's error is 32%, which would miss. The 31 on bare oxides and graphite were 18% off, which passes (rev-vdW-DF2 was 29% off, and misses). The 20 prefactors of desorption were 1.5 decades off, mostly too high, which only just passes, but is no better than guessing one value for all. The 16 free-energy barriers to a first reaction on metals were 26% off, mostly too low, which misses (rev-vdW-DF2 was 26% off, mostly too low, and misses). The 14 free-energy barriers to a layer's decomposition on metals were 51% off, mostly too high, which misses, and is no better than guessing one value for all (rev-vdW-DF2 was 50% off, and misses). The worst was four times too high, in a perfect layer that left its fragments no free site, and 3 more layers gave no value. The 10 chances that a precursor reacts at a collision were 4.2 decades off, too high in 8, which misses, and is no better than guessing one value for all (rev-vdW-DF2 was 4.0 decades off, too high in 8, and misses). About half of those references are our estimates from the dose that saturates a face, whereas the calculation is for its best site. The 12 chances that H₂ or CH₄ reacts at a collision with a metal were 1.6 decades off, too high in 12, which passes (rev-vdW-DF2 was 1.0 decades off, too high in 10, and passes). The 43 full layers' densities were 27% off, which misses. On metals the outcome was right for 42 of 43 molecules that react on heating, and 18 of 27 that leave whole, which misses. Another 5 of its slowest cases hadn't ended. No rate was checked for a precursor of Mo, Ru or Hf, on a native oxide, or for any precursor on a layer. The SiO₂ slab isn't in its lowest form. The values here count from the slab as it was prepared, unless they say otherwise.", "definitions": "Energies are electronic ones, in eV, with no zero-point term. A binding energy, a top and a reaction energy count from the surface and the molecule apart, and are negative where they lie lower. A reaction's top is its highest saddle, or what stands in for one, and its products may lie higher still. Its barrier is that top above the whole molecule's bound state, as it's given. No barrier was searched between that state and the gas or a path's start, so the desorption barrier is taken as the binding's size. A reaction's values are those of the site where its path was followed, and its product may lie lower at another. A table of the fastest reaction's rates takes each method's own fastest at each temperature. But on a layer each reaction's way in from the gas was followed too, and gives the top where it's the harder step. A layer's loss counts from the intact layer, with any co-reactant apart. It's that of one of the better-held molecules, so a weaker one may go sooner, and the last ones later. A method that has no value for it is given r²SCAN+rVV10's in the fates. Those and the uptakes are a freshly dosed layer's, before any co-reactant. A star marks what is bound to the surface, and ·H a molecule or ligand that has taken up a hydrogen.", "rates": {"about": "Rates are by transition-state theory, from each named method's energies on r²SCAN+rVV10's structures, with a value for each temperature. The spread is the range of the methods' logarithms. rev-vdW-DF2 and optB88-vdW are close kin, so their agreement shows little. Gases are ideal, with their translation, rigid rotation, symmetry number and spin. Calculated vibrations are r²SCAN+rVV10's harmonic ones, of the whole molecule and of the surface's light atoms that it engages. A small imaginary one counts as real, and any under 50 cm⁻¹ is raised to that. Vibrations from the clean face are r²SCAN+rVV10's harmonic ones for the same sort of state without the inhibitor, so they leave out any entropy that crowding takes. Estimated vibrations come from a rule of ours, which turns a gas's rigid motions into soft vibrations and is fitted to calculated ones, so their prefactors are only typical ones. On 919 calculated states, most of them outside that fit, it misses the free energy's thermal part by 12% on average (about 13-fold in a rate at 280 °C), and by far more with bulky ligands, so it's shifted to match a like calculated state where there is one. Every site is taken to cover 0.2 nm², to match the calculated one, to ignore its neighbours and to trap each molecule that strikes it while it's empty. Desorption follows from that by detailed balance. “At once” marks a constant over kT/h, about 10¹³ s⁻¹, where this theory fails and no spread is given. A reaction's rate is how fast an unreacted site is converted for good, if that were its only reaction. A product can fall back until its by-product leaves, or until a further step uses it up, which is assumed to take a second. Only the time that a site spends unreacted is counted, so a rate can exceed that step's. A reaction with no barrier, whose product lies below the bound molecule, is taken straight from the gas, with no wait as that molecule, so its rate is an upper limit. A layer's group that leaves as a molecule counts as lost only once it's in the gas. An H atom that splits off an arriving molecule on a metal is assumed not to return. The rate includes the wait for a molecule, so it can't exceed the collisions, and methods that all reach that limit may still differ on the barrier. Tunnelling, other conformers and a weakly bound molecule's free gliding are left out, so the spread isn't the whole error. These are single steps on an ideal face, and not rates of growth.", "celsius": [150, 250, 350], "pressures_Pa": {"precursor": 10, "inhibitor": 100, "co-reactant": 100}}, "surfaces": {"Mo(110)": {"is": "bare Mo(110)", "work_function_eV": {"r²SCAN+rVV10": 4.74}}, "SiO₂": {"is": "amorphous SiO₂ with 4.1 OH per nm²", "note": "This is one patch of 1.5 nm² of one glass, whose sites differ from each other and from other patches'. It has strained small rings, and hollows about 5 Å deep.", "slab's_band_edges_from_the_vacuum_eV": {"r²SCAN+rVV10": {"highest_filled": -8.15, "lowest_empty": -1.93}, "HSE06-D3(BJ)": {"highest_filled": -9.09, "lowest_empty": -1.75}}}}, "precursor_on_the_clean_surfaces": {"Mo(110)": {"cell": "1.12 nm², 64 atoms before the gas, 3×3 k-points and 510 eV", "doubts": ["Some of these results are doubtful; see the notes after them."], "whole_molecule": "No adsorbed state in which it stays whole is given.", "fastest_reaction_by_r²SCAN+rVV10_at_250_C": {"equation": "GaCl₃ → Ga* + Cl* + Cl* + Cl*, in which further bonds part too", "doubts": ["Some of these results are doubtful; see the notes after them."], "sort": "scission of its Ga–Cl bond", "bader_charge_of_the_gas's_atoms_at_its_end_e": -1.85, "reaction_energy_eV": {"r²SCAN+rVV10": -5.3, "rev-vdW-DF2": -5.1, "optB88-vdW": -5.03, "spread": "0.27 eV (5%)"}, "vibrations": "calculated", "notes_on_the_results": {"doubts": ["No barrier was found on the path to its product, so its rate is an upper limit.", "In its product's settled form a further bond (Ga–Cl) is 38% longer than in the gas, and so has all but parted.", "Bonds other than its own changed too, and the energies include that.", "Its reaction energy is that of a lower form of the product, to which no way was calculated."]}}, "log10_rate_of_the_fastest_reaction_per_site_per_second": {"r²SCAN+rVV10": [4.3, 4.2, 4.2], "rev-vdW-DF2": [4.3, 4.2, 4.2], "optB88-vdW": [4.3, 4.2, 4.2], "spread": [0.0, 0.0, 0.0]}, "notes_on_the_results": {"doubts": ["No bound state of the whole molecule was found, as the poses that DFT relaxed reacted.", "The search for poses also met a reacted state (GaCl₃ → Ga* + Cl* + Cl* + Cl*) at about -5.8 eV in r²SCAN+rVV10, below the bound molecule and every product on the surface that is given. No path to it is given, so the molecule may be held more firmly than these values and rates suggest."]}}, "SiO₂": {"cell": "1.45 nm², 101 atoms before the gas, 1×1 k-points and 540 eV", "whole_molecule": {"held_by": "1 bond between its Ga and the face's O and 1 hydrogen bond between its Cl and the face's H", "shortest_distances_Å": {"its Ga to the face's O": 1.99, "its Cl to the face's H": 2.29}, "its_most_stretched_bond": "Ga–Cl, by 4%", "bader_charge_of_the_bound_molecule_e": -0.07, "binding_energy_eV": {"r²SCAN+rVV10": -1.38, "rev-vdW-DF2": -1.14, "optB88-vdW": -1.25, "HSE06-D3(BJ)": -1.35, "ωB97M-V": -1.32, "spread": "0.24 eV (17%)"}, "vibrations": "calculated", "desorption": {"log10_prefactor_per_second_at_250_C": 16.9, "log10_rate_constant_per_second": {"r²SCAN+rVV10": [1.5, 4.5, 6.5], "rev-vdW-DF2": [4.4, 6.8, 8.4], "optB88-vdW": [3.0, 5.7, 7.5], "HSE06-D3(BJ)": [1.8, 4.7, 6.7], "ωB97M-V": [2.2, 5.1, 7.0], "spread": [2.9, 2.3, 1.9]}}}, "fastest_reaction_by_r²SCAN+rVV10_at_250_C": {"equation": "O–H* + GaCl₃ → O–GaCl₂* + HCl", "sort": "exchange of its Cl with the face's O–H", "lengths_at_its_top_Å": {"O–H, parting": 1.38, "H–Cl, forming": 1.42, "Ga–O, forming": 1.86}, "barrier_eV": {"r²SCAN+rVV10": 0.8, "rev-vdW-DF2": 0.79, "optB88-vdW": 0.8, "HSE06-D3(BJ)": 0.89, "ωB97M-V": 0.94, "spread": "0.15 eV (19%)"}, "top_eV": {"r²SCAN+rVV10": -0.58, "rev-vdW-DF2": -0.35, "optB88-vdW": -0.45, "HSE06-D3(BJ)": -0.46, "ωB97M-V": -0.38, "spread": "0.23 eV (40%)"}, "reaction_energy_with_the_by_product_in_the_gas_eV": {"r²SCAN+rVV10": -0.2, "rev-vdW-DF2": -0.03, "optB88-vdW": -0.12, "HSE06-D3(BJ)": -0.16, "ωB97M-V": -0.19, "spread": "0.17 eV (85%)"}, "desorption_barrier_of_the_by_product_eV": {"r²SCAN+rVV10": 0.4, "rev-vdW-DF2": 0.33, "optB88-vdW": 0.37, "HSE06-D3(BJ)": 0.34, "ωB97M-V": 0.3, "spread": "0.10 eV (25%)"}, "vibrations": "calculated", "log10_prefactor_per_second_at_250_C": 11.9}, "log10_rate_of_the_fastest_reaction_per_site_per_second": {"r²SCAN+rVV10": [2.8, 4.1, 3.8], "rev-vdW-DF2": [3.1, 2.7, 2.2], "optB88-vdW": [3.2, 3.6, 3.0], "HSE06-D3(BJ)": [2.4, 3.6, 3.1], "ωB97M-V": [2.0, 3.0, 2.4], "spread": [1.2, 1.4, 1.6]}}}, "inhibitor_on_the_clean_surfaces": {"Mo(110)": {"cell": "1.12 nm², 64 atoms before the gas, 3×3 k-points and 510 eV", "whole_molecule": {"held_by": "1 bond between its N and the face's Mo", "shortest_distances_Å": {"its N to the face's Mo": 2.45}, "its_most_stretched_bond": "Si–N, by 5%", "bader_charge_of_the_bound_molecule_e": -0.12, "binding_energy_eV": {"r²SCAN+rVV10": -1.33, "rev-vdW-DF2": -1.1, "optB88-vdW": -1.15, "spread": "0.23 eV (17%)"}, "vibrations": "calculated", "desorption": {"log10_prefactor_per_second_at_250_C": 18.6, "log10_rate_constant_per_second": {"r²SCAN+rVV10": [3.2, 6.1, 8.1], "rev-vdW-DF2": [5.9, 8.4, 10.0], "optB88-vdW": [5.3, 7.9, 9.6], "spread": [2.7, 2.3, 1.9]}}}, "fastest_reaction_by_r²SCAN+rVV10_at_250_C": {"equation": "SiMe₃(NMe₂) → C₅H₁₄NSi* + H*, by C–H scission", "doubts": ["Some of these results are doubtful; see the notes after them."], "sort": "scission of one of its C–H bonds", "lengths_at_its_top_Å": {"C–H, parting": 1.43}, "bader_charge_of_the_gas's_atoms_at_its_end_e": -1.11, "barrier_eV": {"r²SCAN+rVV10": 0.41, "rev-vdW-DF2": 0.4, "optB88-vdW": 0.48, "spread": "0.08 eV (20%)"}, "top_eV": {"r²SCAN+rVV10": -0.92, "rev-vdW-DF2": -0.7, "optB88-vdW": -0.67, "spread": "0.25 eV (27%)"}, "reaction_energy_eV": {"r²SCAN+rVV10": -2.35, "rev-vdW-DF2": -2.03, "optB88-vdW": -1.97, "spread": "0.38 eV (16%)"}, "vibrations": "calculated", "log10_prefactor_per_second_at_250_C": 12.0, "notes_on_the_results": {"doubts": ["Its reaction energy is that of a lower form of the product, to which no way was calculated."]}}, "log10_rate_of_the_fastest_reaction_per_site_per_second": {"r²SCAN+rVV10": [5.4, 5.3, 5.3], "rev-vdW-DF2": [5.4, 5.3, 4.8], "optB88-vdW": [5.4, 5.2, 4.6], "spread": [0.0, 0.1, 0.7]}, "other_reactions": [{"equation": "SiMe₃(NMe₂) → SiC₄H₁₂N* + CH₃*", "doubts": ["Some of these results are doubtful; see the notes after them."], "r²SCAN+rVV10": {"top_eV": -0.85, "reaction_energy_eV": -2.36}, "notes_on_the_results": {"doubts": ["Its reaction energy is that of a lower form of the product, to which no way was calculated."]}}, {"equation": "SiMe₃(NMe₂) → SiMe₃* + NMe₂*", "doubts": ["Some of these results are doubtful; see the notes after them."], "r²SCAN+rVV10": {"reaction_energy_eV": -2.42}, "notes_on_the_results": {"doubts": ["No path was found.", "On its path the molecule comes near its periodic image, so the values include that contact."]}}]}, "SiO₂": {"cell": "1.45 nm², 101 atoms before the gas, 1×1 k-points and 540 eV", "whole_molecule": {"held_by": "1 hydrogen bond between its N and the face's H", "shortest_distances_Å": {"its N to the face's H": 1.61}, "its_most_stretched_bond": "Si–N, by 3%", "bader_charge_of_the_bound_molecule_e": 0.12, "binding_energy_eV": {"r²SCAN+rVV10": -1.08, "rev-vdW-DF2": -1.06, "optB88-vdW": -1.3, "HSE06-D3(BJ)": -1.18, "ωB97M-V": -1.06, "spread": "0.24 eV (22%)"}, "vibrations": "calculated", "desorption": {"log10_prefactor_per_second_at_250_C": 18.4, "log10_rate_constant_per_second": {"r²SCAN+rVV10": [6.5, 8.8, 10.3], "rev-vdW-DF2": [6.8, 9.0, 10.5], "optB88-vdW": [4.0, 6.7, 8.6], "HSE06-D3(BJ)": [5.4, 7.9, 9.6], "ωB97M-V": [6.9, 9.1, 10.6], "spread": [2.9, 2.4, 2.0]}}}, "fastest_reaction_by_r²SCAN+rVV10_at_250_C": {"equation": "O–H* + SiMe₃(NMe₂) → O–SiMe₃* + HNMe₂", "doubts": ["Some of these results are doubtful; see the notes after them."], "sort": "exchange of its NMe₂ with the face's O–H", "lengths_at_its_top_Å": {"O–H, parting": 2.16, "H–N, forming": 1.02, "Si–O, forming": 1.93}, "barrier_eV": {"r²SCAN+rVV10": 0.45, "rev-vdW-DF2": 0.48, "optB88-vdW": 0.43, "HSE06-D3(BJ)": 0.54, "ωB97M-V": 0.38, "spread": "0.16 eV (36%)"}, "top_eV": {"r²SCAN+rVV10": -0.64, "rev-vdW-DF2": -0.59, "optB88-vdW": -0.87, "HSE06-D3(BJ)": -0.64, "ωB97M-V": -0.68, "spread": "0.28 eV (44%)"}, "reaction_energy_with_the_by_product_in_the_gas_eV": {"r²SCAN+rVV10": -0.99, "rev-vdW-DF2": -0.92, "optB88-vdW": -1.02, "HSE06-D3(BJ)": -1.01, "ωB97M-V": -1.0, "spread": "0.10 eV (10%)"}, "desorption_barrier_of_the_by_product_eV": {"r²SCAN+rVV10": 0.51, "rev-vdW-DF2": 0.47, "optB88-vdW": 0.66, "HSE06-D3(BJ)": 0.54, "ωB97M-V": 0.54, "spread": "0.19 eV (37%)"}, "vibrations": "calculated", "log10_prefactor_per_second_at_250_C": 12.1, "notes_on_the_results": {"doubts": ["An approximate top stands in for its transition state, so its rate is rough.", "Its top is a saddle that a separate search of ours found, and wasn't converged again here."]}}, "log10_rate_of_the_fastest_reaction_per_site_per_second": {"r²SCAN+rVV10": [4.4, 3.3, 2.6], "rev-vdW-DF2": [3.8, 2.8, 2.2], "optB88-vdW": [5.2, 5.1, 4.4], "HSE06-D3(BJ)": [4.1, 3.3, 2.6], "ωB97M-V": [4.8, 3.7, 2.9], "spread": [1.4, 2.3, 2.2]}}}, "inhibitor_layers": {"Mo(110)": {"form": "a layer of SiC₅H₁₄N from SiMe₃(NMe₂), held by C–Mo and N–Mo bonds (SiMe₃(NMe₂) → SiC₅H₁₄N* + ½ H₂)", "molecules_in_the_cell": 3, "molecules_per_nm2": 2.0, "height_Å": 5.5, "bonds_to_the_face": {"C–Mo": {"for_each_molecule": 2.3, "mean_Å": 2.36}, "N–Mo": {"for_each_molecule": 1.0, "mean_Å": 2.44}}, "share_of_the_face_hidden_from_above": 0.82, "widest_opening_from_above_Å": 1.9, "widest_opening_with_one_missing_Å": 7.2, "energy_of_adding_the_first_eV": {"r²SCAN+rVV10": -1.64, "rev-vdW-DF2": -1.46, "optB88-vdW": -1.42, "spread": "0.22 eV (13%)"}, "loss_by_heat": {"equation": "C₅H₁₄NSi* → CH₂* + C₄H₁₂NSi*", "doubts": ["Only the scission of one of each molecule's Si–C bonds was searched. Its other bonds may part far sooner.", "Some of these results are doubtful; see the notes after them."], "top_eV": {"r²SCAN+rVV10": 0.28, "rev-vdW-DF2": 0.26, "optB88-vdW": 0.36, "spread": "0.10 eV (36%)"}, "reaction_energy_eV": {"r²SCAN+rVV10": -0.34, "rev-vdW-DF2": -0.27, "optB88-vdW": -0.13, "spread": "0.21 eV (62%)"}, "vibrations": "calculated and estimated", "log10_rate_of_crossing_its_top_per_molecule_per_second": {"r²SCAN+rVV10": [9.5, 10.1, 10.5], "rev-vdW-DF2": [9.8, 10.3, 10.7], "optB88-vdW": [8.6, 9.4, 9.9], "spread": [1.2, 0.9, 0.8]}, "notes_on_the_results": {"doubts": ["By r²SCAN+rVV10 at 250 °C its product mostly falls back, so its rate of crossing is an upper limit on its decomposing by this path.", "In C₅H₁₄NSi* → CH₂* + C₄H₁₂NSi* nothing was followed to the gas. Its products lie where the path ended, which may be far above their lowest places. So the molecule may decompose nearly as fast as it crosses that top."]}}, "loss_by_H₂O": {"equation": "C₅H₁₄NSi* + H₂O → SiMe₃(NMe₂) + OH*", "doubts": ["Some of these results are doubtful; see the notes after them."], "top_eV": {"r²SCAN+rVV10": 0.18, "rev-vdW-DF2": 0.24, "optB88-vdW": 0.16, "spread": "0.08 eV (44%)"}, "reaction_energy_with_the_by_product_in_the_gas_eV": {"r²SCAN+rVV10": 0.45, "rev-vdW-DF2": 0.39, "optB88-vdW": 0.39, "spread": "0.06 eV (13%)"}, "the_same_with_the_product_settled_to_a_lower_form_which_the_rates_do_not_use_eV": {"r²SCAN+rVV10": -0.12, "rev-vdW-DF2": -0.11, "optB88-vdW": -0.07, "spread": "0.05 eV (42%)"}, "vibrations": "calculated", "log10_rate_per_molecule_per_second": {"r²SCAN+rVV10": [1.1, 1.3, 1.6], "rev-vdW-DF2": [0.4, 0.8, 1.1], "optB88-vdW": [1.3, 1.5, 1.7], "spread": [0.9, 0.7, 0.6]}, "notes_on_the_results": {"doubts": ["This is of H₂O's binding. The face has rearranged under the bound molecule, in that 1 of its Mo–H and 1 of its Mo–C bonds parted. The binding includes that, and no barrier to it was searched for.", "The layer is crowded, in that its weakest molecule gains 0.4 eV less than a lone one in r²SCAN+rVV10. Any one molecule's loss can relieve that, so a fast loss may only thin the layer."]}}}, "SiO₂": {"form": "a layer of SiC₃H₉ from SiMe₃(NMe₂), held by Si–O bonds, in place of some of the face's H (SiMe₃(NMe₂) + H* → SiC₃H₉* + C₂H₇N)", "molecules_in_the_cell": 4, "molecules_per_nm2": 2.8, "height_Å": 3.1, "bonds_to_the_face": {"Si–O": {"for_each_molecule": 1.0, "mean_Å": 1.67}}, "share_of_the_face_hidden_from_above": 0.79, "widest_opening_from_above_Å": 3.2, "widest_opening_with_one_missing_Å": 5.1, "face's_protons_left_in_the_cell": {"O–H": 2}, "energy_of_adding_the_first_eV": {"r²SCAN+rVV10": -1.06, "rev-vdW-DF2": -0.97, "optB88-vdW": -1.11, "HSE06-D3(BJ)": -1.12, "ωB97M-V": -1.06, "spread": "0.15 eV (14%)"}, "loss_by_heat": {"equation": "C₃H₉OSi* + H* → C₃H₁₀OSi", "doubts": ["Some of these results are doubtful; see the notes after them."], "top_eV": {"r²SCAN+rVV10": 1.49, "rev-vdW-DF2": 1.39, "optB88-vdW": 1.46, "HSE06-D3(BJ)": 1.59, "ωB97M-V": 1.52, "spread": "0.20 eV (13%)"}, "reaction_energy_with_the_by_product_in_the_gas_eV": {"r²SCAN+rVV10": 2.16, "rev-vdW-DF2": 1.95, "optB88-vdW": 2.21, "HSE06-D3(BJ)": 2.31, "ωB97M-V": 2.17, "spread": "0.36 eV (17%)"}, "vibrations": "calculated and estimated", "log10_rate_per_molecule_per_second": {"r²SCAN+rVV10": [-5.6, -1.4, 1.1], "rev-vdW-DF2": [-3.7, -0.4, 1.9], "optB88-vdW": [-6.0, -1.5, 1.2], "HSE06-D3(BJ)": [-7.2, -2.5, 0.2], "ωB97M-V": [-5.7, -1.7, 0.8], "spread": [3.5, 2.1, 1.7]}, "notes_on_the_results": {"doubts": ["Its top has no imaginary vibration among the atoms that were moved, so it's very flat, or needs more of the face to move.", "A path with a saddle 0.28 eV lower was passed over, for its poorer product or its other stages.", "The step C₃H₉OSi* + H* → C₃H₁₀OSi uses up a cell's 2 remaining acidic H, so by itself it can take at most 2 of its 4 molecules, and only thins the layer.", "The layer is crowded, in that its weakest molecule gains 0.4 eV less than a lone one in r²SCAN+rVV10. Any one molecule's loss can relieve that, so a fast loss may only thin the layer."]}}, "loss_by_H₂O": {"equation": "C₃H₉Si* + H₂O → C₃H₁₀OSi + H*", "doubts": ["Some of these results are doubtful; see the notes after them."], "top_eV": {"rev-vdW-DF2": 1.15, "HSE06-D3(BJ)": 1.27, "ωB97M-V": 1.22}, "reaction_energy_with_the_by_product_in_the_gas_eV": {"rev-vdW-DF2": 0.29, "optB88-vdW": 0.51, "HSE06-D3(BJ)": 0.46, "ωB97M-V": 0.45}, "vibrations": "calculated", "log10_rate_per_molecule_per_second": {"rev-vdW-DF2": [-12.5, -9.8], "HSE06-D3(BJ)": [-14.0, -11.0, -9.0], "ωB97M-V": [-13.4, -10.5, -8.6]}, "notes_on_the_results": {"doubts": ["The layer is crowded, in that its weakest molecule gains 0.4 eV less than a lone one in r²SCAN+rVV10. Any one molecule's loss can relieve that, so a fast loss may only thin the layer."]}}}}, "precursor_on_a_full_layer": {"Mo(110)": {"note": "These take the layer as given, though r²SCAN+rVV10 doesn't show it to stay at 150 or 250 or 350 °C.", "cell": "1.54 nm², with 151 atoms in the slab and its layer, 2×2 k-points and a cutoff of 510 eV", "whole_molecule": {"held_by": "bonding of its Ga to an inhibitor's C and bonding of its Cl to the face's Mo", "shortest_distances_Å": {"its Cl to the face's Mo": 2.58, "its Ga to an inhibitor's C": 1.94}, "height_of_its_Ga_above_the_undisturbed_layer's_highest_heavy_atom_Å": -1.3, "bader_charge_of_the_bound_molecule_e": -0.5, "binding_energy_eV": {"r²SCAN+rVV10": -2.13, "rev-vdW-DF2": -1.86, "optB88-vdW": -2.07, "spread": "0.27 eV (13%)"}, "vibrations": "estimated", "desorption": {"log10_prefactor_per_second_at_250_C": 17.2, "log10_rate_constant_per_second": {"r²SCAN+rVV10": [-6.9, -2.3, 0.8], "rev-vdW-DF2": [-3.7, 0.3, 3.0], "optB88-vdW": [-6.3, -1.7, 1.3], "spread": [3.2, 2.6, 2.2]}}}, "fastest_reaction_by_r²SCAN+rVV10_at_250_C": {"equation": "[C₅H₁₄NSi]* + GaCl₃ → Cl* + [C₅H₁₄NSi]GaCl₂*, where the inhibitor's group is in square brackets, and the product has changes beyond this equation (1 more Cl parted from the Ga)", "doubts": ["Some of these results are doubtful; see the notes after them."], "sort": "an attack at the N that anchors the inhibitor, with a ligand going to the face's Mo", "reaction_energy_eV": {"r²SCAN+rVV10": -4.28, "rev-vdW-DF2": -3.98, "optB88-vdW": -3.98, "spread": "0.30 eV (7%)"}, "vibrations": "estimated", "notes_on_the_results": {"doubts": ["No barrier was found on the path to its product, so its rate is an upper limit.", "That nothing hinders its way from the gas is the learned potential's finding alone.", "Other bonds changed too, or an inhibitor was pushed up, and the energies include that."]}}, "log10_rate_of_the_fastest_reaction_per_site_per_second": {"r²SCAN+rVV10": [4.3, 4.2, 4.2], "rev-vdW-DF2": [4.3, 4.2, 4.2], "optB88-vdW": [4.3, 4.2, 4.2], "spread": [0.0, 0.0, 0.0]}, "other_reactions": [{"doubts": ["Some of these results are doubtful; see the notes after them."], "r²SCAN+rVV10": {"reaction_energy_eV": -4.48}, "notes_on_the_results": {"doubts": ["Its top is a constrained structure, and no saddle.", "Its top is a structure with the whole precursor held where its way in between the inhibitors was hardest in the learned potential. That top, and so the barrier, are those of getting in between the inhibitors, and not of the change in bonds.", "The search moved inhibitors by up to 1.8 Å across the face, and the energies include that. No barrier to those moves was calculated, so the layer may block more than this shows.", "Other bonds changed too, or an inhibitor was pushed up, and the energies include that."]}}]}, "SiO₂": {"note": "These take the layer as given, though r²SCAN+rVV10 doesn't show it to stay at 350 °C.", "cell": "1.45 nm², with 149 atoms in the slab and its layer, 1×1 k-points and a cutoff of 540 eV", "whole_molecule": {"held_by": "bonding of its Ga to an inhibitor's C", "shortest_distances_Å": {"its Ga to an inhibitor's C": 2.39}, "height_of_its_Ga_above_the_undisturbed_layer's_highest_heavy_atom_Å": 0.1, "bader_charge_of_the_bound_molecule_e": -0.11, "binding_energy_eV": {"r²SCAN+rVV10": -0.68, "rev-vdW-DF2": -0.54, "optB88-vdW": -0.73, "HSE06-D3(BJ)": -0.76, "ωB97M-V": -0.68, "spread": "0.22 eV (32%)"}, "vibrations": "estimated", "desorption": {"log10_prefactor_per_second_at_250_C": 18.1, "log10_rate_constant_per_second": {"r²SCAN+rVV10": [9.7, 11.3, 12.4], "rev-vdW-DF2": [11.4, 12.7, "at once"], "optB88-vdW": [9.1, 10.8, 12.0], "HSE06-D3(BJ)": [8.8, 10.6, 11.8], "ωB97M-V": [9.7, 11.3, 12.4], "spread": [2.6, 2.1, null]}}}, "fastest_reaction_by_r²SCAN+rVV10_at_250_C": {"equation": "O–H* + GaCl₃ → O–GaCl₂* + HCl", "doubts": ["Some of these results are doubtful; see the notes after them."], "sort": "exchange of its Cl with the face's O–H", "lengths_at_its_top_Å": {"O–H, parting": 1.22, "H–Cl, forming": 1.53, "Ga–O, forming": 1.9}, "barrier_eV": {"r²SCAN+rVV10": 0.8, "rev-vdW-DF2": 0.98, "optB88-vdW": 0.91, "HSE06-D3(BJ)": 1.03, "ωB97M-V": 0.75, "spread": "0.28 eV (35%)"}, "reaction_energy_with_the_by_product_in_the_gas_eV": {"r²SCAN+rVV10": -0.14, "rev-vdW-DF2": 0.11, "optB88-vdW": -0.08, "HSE06-D3(BJ)": -0.14, "ωB97M-V": -0.27, "spread": "0.38 eV (271%)"}, "desorption_barrier_of_the_by_product_eV": "The products lie under 0.1 eV higher apart than where the path ended, which may be a strained state.", "vibrations": "calculated and from the clean face and estimated", "log10_prefactor_per_second_at_250_C": 13.1, "notes_on_the_results": {"doubts": ["Other bonds changed too, or an inhibitor was pushed up, and the energies include that."]}}, "log10_rate_of_the_fastest_reaction_per_site_per_second": {"r²SCAN+rVV10": [-1.7, -1.6, -1.5], "rev-vdW-DF2": [-5.6, -4.8, -4.1], "optB88-vdW": [-2.4, -2.2, -2.0], "HSE06-D3(BJ)": [-3.6, -3.1, -2.7], "ωB97M-V": [-1.2, -1.1, -1.1], "spread": [4.4, 3.7, 3.0]}, "other_reactions": [{"equation": "O–[C₃H₉Si]* + GaCl₃ → O–GaCl₂* + [C₃H₉Si]Cl, where the inhibitor's group is in square brackets", "r²SCAN+rVV10": {"reaction_energy_with_the_by_product_in_the_gas_eV": -0.01}}]}}, "precursor_on_a_layer_with_one_molecule_missing": {"Mo(110)": {"note": "These take the layer as given, though r²SCAN+rVV10 doesn't show it to stay at 150 or 250 or 350 °C.", "cell": "1.54 nm², with 130 atoms in the slab and its layer, 2×2 k-points and a cutoff of 510 eV", "not_searched": ["No further reaction was searched, since in the learned potential the precursor reacts freely with the face itself."], "whole_molecule": "No adsorbed state in which it stays whole is given.", "fastest_reaction_by_r²SCAN+rVV10_at_250_C": {"equation": "GaCl₃ → GaCl₂* + Cl*, where the product has changes beyond this equation (1 more Cl parted from the Ga)", "doubts": ["Some of these results are doubtful; see the notes after them."], "sort": "scission of its Ga–Cl bond", "reaction_energy_eV": {"r²SCAN+rVV10": -5.3, "rev-vdW-DF2": -4.93, "optB88-vdW": -4.94, "spread": "0.37 eV (7%)"}, "vibrations": "from the clean face", "notes_on_the_results": {"doubts": ["No barrier was found on the path to its product, so its rate is an upper limit.", "That nothing hinders its way from the gas is the learned potential's finding alone.", "Other bonds changed too, or an inhibitor was pushed up, and the energies include that."]}}, "log10_rate_of_the_fastest_reaction_per_site_per_second": {"r²SCAN+rVV10": [4.3, 4.2, 4.2], "rev-vdW-DF2": [4.3, 4.2, 4.2], "optB88-vdW": [4.3, 4.2, 4.2], "spread": [0.0, 0.0, 0.0]}, "other_reactions": [{"equation": "GaCl₃ → its products* (Ga–Cl parted)", "doubts": ["Some of these results are doubtful; see the notes after them."], "r²SCAN+rVV10": {"reaction_energy_eV": -5.24}, "notes_on_the_results": {"doubts": ["No barrier was found.", "That nothing hinders its way from the gas is the learned potential's finding alone."]}}], "notes_on_the_results": {"doubts": ["No sound bound state of the whole precursor was found, but a pose reacted as DFT relaxed it."]}}, "SiO₂": {"note": "These take the layer as given, though r²SCAN+rVV10 doesn't show it to stay at 350 °C.", "cell": "1.45 nm², with 137 atoms in the slab and its layer, 1×1 k-points and a cutoff of 540 eV", "whole_molecule": {"held_by": "bonding of its Ga to the face's O", "shortest_distances_Å": {"its Ga to the face's O": 2.01}, "height_of_its_Ga_above_the_undisturbed_layer's_highest_heavy_atom_Å": -0.3, "bader_charge_of_the_bound_molecule_e": -0.08, "binding_energy_eV": {"r²SCAN+rVV10": -1.09, "rev-vdW-DF2": -0.86, "optB88-vdW": -1.05, "HSE06-D3(BJ)": -1.11, "ωB97M-V": -1.1, "spread": "0.25 eV (23%)"}, "vibrations": "estimated", "desorption": {"log10_prefactor_per_second_at_250_C": 17.9, "log10_rate_constant_per_second": {"r²SCAN+rVV10": [4.5, 7.1, 8.8], "rev-vdW-DF2": [7.3, 9.3, 10.7], "optB88-vdW": [5.0, 7.4, 9.1], "HSE06-D3(BJ)": [4.3, 6.9, 8.7], "ωB97M-V": [4.4, 7.0, 8.7], "spread": [3.0, 2.4, 2.0]}}}, "fastest_reaction_by_r²SCAN+rVV10_at_250_C": {"equation": "O–H* + GaCl₃ → O–GaCl₂* + HCl", "sort": "exchange of its Cl with the face's O–H", "lengths_at_its_top_Å": {"O–H, parting": 1.23, "H–Cl, forming": 1.52, "Ga–O, forming": 1.91}, "barrier_eV": {"r²SCAN+rVV10": 0.81, "rev-vdW-DF2": 0.85, "optB88-vdW": 0.83, "HSE06-D3(BJ)": 0.94, "ωB97M-V": 0.91, "spread": "0.13 eV (16%)"}, "top_eV": {"r²SCAN+rVV10": -0.28, "rev-vdW-DF2": -0.01, "optB88-vdW": -0.22, "HSE06-D3(BJ)": -0.17, "ωB97M-V": -0.18, "spread": "0.27 eV (96%)"}, "reaction_energy_with_the_by_product_in_the_gas_eV": {"r²SCAN+rVV10": -0.17, "rev-vdW-DF2": 0.04, "optB88-vdW": -0.12, "HSE06-D3(BJ)": -0.12, "ωB97M-V": -0.22, "spread": "0.26 eV (153%)"}, "desorption_barrier_of_the_by_product_eV": {"r²SCAN+rVV10": 0.44, "rev-vdW-DF2": 0.41, "optB88-vdW": 0.48, "HSE06-D3(BJ)": 0.45, "ωB97M-V": 0.39, "spread": "0.09 eV (20%)"}, "vibrations": "calculated and from the clean face and estimated", "log10_prefactor_per_second_at_250_C": 13.1}, "log10_rate_of_the_fastest_reaction_per_site_per_second": {"r²SCAN+rVV10": [3.1, 2.5, 2.0], "rev-vdW-DF2": [0.1, -0.1, -0.2], "optB88-vdW": [2.5, 2.0, 1.5], "HSE06-D3(BJ)": [1.7, 1.5, 1.1], "ωB97M-V": [1.9, 1.6, 1.2], "spread": [3.0, 2.6, 2.2]}, "other_reactions": [{"equation": "O–[C₃H₉Si]* + GaCl₃ → O–GaCl₂* + [C₃H₉Si]Cl, where the inhibitor's group is in square brackets", "r²SCAN+rVV10": {"top_eV": 0.49, "reaction_energy_with_the_by_product_in_the_gas_eV": -0.1}}]}}, "comparison": {"about": "These are calculated steps on ideal slabs, and no forecast of whether or where a film grows, even where the methods agree. A rule that we built on such steps called 22 of 50 published cases of selective deposition rightly (44%), where always saying “no selectivity” gets 25. What follows comes from the same states as the rates above. The precursor's uptake is how often an empty site gains it for at least a second. Where the bound molecule stays that long, every collision is assumed to count, less any that a calculated saddle before that state turns back. Otherwise it's the collisions times the chance of its likeliest reaction that leaves its central atom there. It has a range where a product can fall back or carry that atom off, or where the whole molecule, if it ignored its neighbours, would fill most sites but leaves within a second, as the further step that uses that state up takes a second or no time. Where r²SCAN+rVV10 has a by-product leave within that second, its calculated exit is the further step, and gives no range. By our own criterion the inhibitor stays where a lone molecule takes the layer's form within 100 s at 100 Pa, and then can't return to the gas within a second. A form that loses an H to a metal, or an acidic one to a bare metallic nitride's N or a metal's adsorbed O (whose hop to the metal is assumed), stays instead unless it's over 0.2 eV uphill in free energy, with that H adsorbed or gone as H₂ at 0.1 Pa, and always where we lack the H's energy. The layer is then taken to be complete, unless heat removes one of its molecules, or takes one over the top of a scission on a metal (other than a β hydrogen's), within a second, which may only thin it, and the precursor then has no rate. Nor has it where a form that wouldn't last crosses such a top, or loses one of two fragments other than H, sooner than it returns to the gas. Otherwise, where no form stays the surface is taken to be clean, though a few molecules may still break there, and where only another form does, whose layer wasn't calculated, the precursor has no rate. A layer is full by our own cut-off on what a further molecule gains, and a missing molecule's site is as it was before the inhibitor came. Further bonds, cross-links and reactions of a molecule's leftover ligands are left out, and only a few sorts of loss were searched. A form that has given off a by-product is assumed not to return, though on a hydroxylated oxide it might, by taking a neighbouring OH's proton.", "the_inhibitor's_fate": {"Mo(110)": {"note": "These leave out a possible way of decomposing, which wasn't searched.", "r²SCAN+rVV10": ["thins or decomposes", "thins or decomposes", "thins or decomposes"], "rev-vdW-DF2": ["thins or decomposes", "thins or decomposes", "thins or decomposes"], "optB88-vdW": ["thins or decomposes", "thins or decomposes", "thins or decomposes"]}, "SiO₂": {"r²SCAN+rVV10": ["stays", "stays", "is thinned by heat"], "rev-vdW-DF2": ["stays", "stays", "is thinned by heat"], "optB88-vdW": ["stays", "stays", "is thinned by heat"], "HSE06-D3(BJ)": ["stays", "stays", "is thinned by heat"], "ωB97M-V": ["stays", "stays", "is thinned by heat"]}}, "log10_of_the_precursor's_uptake_on_Mo(110)_over_that_on_SiO₂": {"without the inhibitor": {"r²SCAN+rVV10": [0.0, 0.1, 0.4], "rev-vdW-DF2": [1.0, 1.5, 2.0], "optB88-vdW": [0.2, 0.6, 1.2], "spread": [1.0, 1.4, 1.6]}}, "at_250_C": {"the inhibitor": "By r²SCAN+rVV10, on Mo(110) the inhibitor thins or decomposes, and on SiO₂ it stays. On Mo(110) heat breaks up a better-held molecule of the layer in very roughly 10^-10 s (C₅H₁₄NSi* → CH₂* + C₄H₁₂NSi*, -0.3 eV), though its fragments may rejoin. What that leaves can differ from the calculated gap. On Mo(110) H₂O removes a better-held molecule of the layer in about 10^-1 s (C₅H₁₄NSi* + H₂O → SiMe₃(NMe₂) + OH*, +0.4 eV), which may only thin it, as it's crowded. What that leaves can differ from the calculated gap. On SiO₂ the inhibitor's own barrier is rough, as its top is no saddle. On SiO₂ heat removes a better-held molecule of the layer in very roughly 10^1 s (C₃H₉OSi* + H* → C₃H₁₀OSi, +2.2 eV), but that uses up the acidic H, and so only thins it. What that leaves can differ from the calculated gap. On SiO₂ one more molecule would still lower the free energy, by about 0.5 eV. On SiO₂ our full layer is denser than most measured trimethylsilyl layers on silica, so a real one may block far less.", "without the inhibitor": "By r²SCAN+rVV10, on Mo(110) the precursor is taken up by reacting (GaCl₃ → Ga* + Cl* + Cl* + Cl*, in which further bonds part too), at about 10^4 s⁻¹. On Mo(110) DFT didn't search for a barrier on the way to that path's start, so the rate may be too high. On SiO₂ the precursor is taken up by reacting (O–H* + GaCl₃ → O–GaCl₂* + HCl), at about 10^4 s⁻¹. Its calculated uptake is within tenfold on the two by r²SCAN+rVV10 and optB88-vdW, but at least tenfold faster on Mo(110) by rev-vdW-DF2. It's over 1 s⁻¹ on both by all 3 methods."}}, "run_times": {"about": "Measured hours of all the calculations that this pair draws on, most of which other records share. A card is a GPU.", "programs": ["dft", "dft", "PET-MAD-S 1.6.0", "simple-dftd3 1.7"], "r²SCAN+rVV10": {"core_hours": 1259.61}, "rev-vdW-DF2": {"core_hours": 111.67}, "optB88-vdW": {"core_hours": 127.89}, "HSE06-D3(BJ)": {"core_hours": 42.77, "card_hours": 0.13}, "ωB97M-V": {"core_hours": 96.46, "card_hours": 0.23}, "searches, and other runs": {"core_hours": 462.02, "card_hours": 0.17}}}